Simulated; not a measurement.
{"formula": "In2O3", "space_group": "R-3c", "property": "band gap under pressure", "method": {"name": "r²SCAN, from cells of slightly less and more volume with the shape and atoms relaxed, at 0 K", "program": "dft", "known_error": "In our tests of r²SCAN on nine mostly stiff crystals without moments, the gap's dE/d ln V was on average 1.0 eV from the measured one and its dE/dP 7 meV per GPa, though a soft crystal's error per GPa can be many times that."}, "notes": ["The remaining notes are on the crystal's structure and ground state.", "The measured crystal that matches it was made under high pressure, and may be only metastable at normal pressure.", "A real form can lie above another if it is made at high pressure or temperature. DFT can also misrank two forms, as r²SCAN puts rutile above anatase, and hcp Co above bcc.", "The gap of an oxide of Zn, Cd, In or tetravalent Sn in r²SCAN is often half the real one."], "caution": "The crystal's structure or ground state is in some doubt; see the notes after the results.", "structure": {"cell": {"a": 5.508, "c": 14.559}, "sites": [["In", "12c", 0, 0, 0.1429], ["O", "18e", 0.2966, 0, 0.25]], "relaxed_in": "r²SCAN", "starting_structure": "a measured one from the Crystallography Open Database"}, "values": {"gap_slope_with_pressure_meV_per_GPa": 37.2, "gap_slope_with_log_volume_eV": -6.46, "least_direct_gap_slope_with_log_volume_eV": -6.05, "hydrostatic_bulk_modulus_GPa": 173}, "measured": ["The measured bulk modulus is 176 ± 7 GPa, at room temperature, by x-ray diffraction under pressure, on a powder (García-Domene et al., Journal of Physical Chemistry C, 2015).", "Crystals usually soften as they warm, so a modulus that is measured at room temperature tends to lie below the true one at 0 K.", "Measured: bulk modulus 215.1 GPa (hexagonal)."], "ground_state": {"method": "r²SCAN", "program": "dft", "energy_above_hull_meV_per_atom": 21, "band_gap_eV": 1.8, "magnetic_order": "none"}, "notes_on_the_results": {"notes": ["With 2% less and more volume (steps of 0.02 in ln V), and the shape and atoms relaxed, the pressure changes by +3.61 and −3.32 GPa, which is a bulk modulus of 173 GPa. Each 1% of volume changes a by 0.25% and c by 0.50%.", "The r²SCAN gap changes by +129 meV when squeezed and by −130 meV when stretched, so dE/d ln V is −6.46 eV and dE/dP is 37.2 meV per GPa.", "The least direct gap changes by +120 meV when squeezed and by −122 meV when stretched, so its dE/d ln V is −6.05 eV and its dE/dP is 34.9 meV per GPa.", "The remaining notes are on the crystal's structure and ground state.", "The crystal lies 21 meV per atom above another structure of this formula, a measured one (COD 2310009) in space group Ia-3."]}, "run_times": {"this_property": ["r²SCAN relaxation in a fixed cell, 5 runs (10 atoms, 7×7×7 k-mesh): from 4 s (2 steps) to 9 s (4 steps) on 16 vCPUs (AMD EPYC), summing to 33 s.", "r²SCAN single point with band energies, 3 runs (10 atoms, bands at 40 k-points): from 5 s (4×4×4 k-mesh) to 6 s (108 k-points) on 4 vCPUs (Intel Xeon), summing to 16 s.", "Together these used 9.9 vCPU-minutes."]}}